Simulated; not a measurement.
{"material": "amorphous Nb₀.₉Sc₀.₁O₂.₄ on GaN", "family": "amorphous insulators on GaN and silicon carbide", "design": {"channel": "GaN", "host": "Nb", "guest": "Sc", "share": 0.1, "nitrogen": 0}, "what": "one periodic stack of amorphous Nb₀.₉Sc₀.₁O₂.₄ and GaN(0001), with two interfaces", "formula": "Ga120Nb27Sc3H18N120O81", "method": "Quenched from the melt with the learned potential PET-MAD, and partly relaxed in r²SCAN with the channel's inner planes held. The barriers use this stack's line-up, HSE06 edges for the channel, and dielectric-dependent PBE0 edges for the vibrating glass. The channel is two mirrored halves, whose backs are capped with hydrogen and face each other across a gap.", "check_against_measurements": {"summary": "Barriers for holes were compared with 18 photoemission values from three groups, mostly of simple oxides on GaN. A change of insulator within one group's values was 0.63 eV off, against 1.03 eV for predicting no change, but among the metal oxides alone it was hardly better than predicting no change. Barriers for electrons failed the same check (1.6 eV off, no better than no change), and oxynitrides, the interface's own dipole and the other properties are unchecked.", "properties": {"barrier for holes": {"bar": "missed, with an error in a change of 0.63 eV, where 0.5 was allowed and predicting no change gives 1.03", "least_change_taken_as_resolved": "0.65 eV"}}, "failed": {"barrier for electrons": "an error in a change of 1.63 eV, against a bar of 0.50 and 1.60 for predicting no change"}}, "known_limit": "Against 12 measured cases on GaN and SiC, ten of this method's conduction edges were within about 0.8 eV, as often high as low. MgO's was about 3 eV too low, and that of an oxide of Al and Ti 1.5 eV too high. So a change in the barrier for electrons between insulators was no better than predicting none.", "caveats": ["By our own rule, a cell is partly crystallised if its cations' strongest Bragg peak is over half a perfect crystal's. Glassy ones have 0.15 to 0.4 of it, and some lie between.", "The hybrid's gaps of these glasses can miss those of real films by about 2 eV either way. Silica's is 9.9 eV against a measured 8.9 (Afanas'ev and Stesmans, 2000), and MgO's barriers on GaN are 2.3 eV for holes and 0.1 for electrons, against a measured 1.2 and 2.8 (Supardan and colleagues, 2019)."], "quench_ps": 13.8, "partly_crystallised": false, "strongest_bragg_peak_of_the_cations": 0.221, "barriers_ev": {"electrons": 0.539, "holes": 1.734}, "r2scan_gap_at_one_k_point_ev": 2.428, "largest_force_left_ev_angstrom": 0.082, "structure_from_learned_potential": {"lattice_angstrom": [[9.567, 5.524, 0.0], [-9.567, 5.524, 0.0], [0.0, 0.0, 49.761]], "sites_fractional": [["Ga", 0.0036, 0.5015, 0.5648], ["Ga", 0.1674, 0.8374, 0.5641], ["Ga", 0.0016, 0.0035, 0.562], ["Ga", 0.1691, 0.3357, 0.5624], ["Ga", 0.3359, 0.6705, 0.5638], ["Ga", 0.3327, 0.1701, 0.5648], ["Ga", 0.5025, 0.5044, 0.5623], ["Ga", 0.6692, 0.838, 0.5642], ["Ga", 0.5014, 0.0028, 0.565], ["Ga", 0.6699, 0.3371, 0.5635], ["Ga", 0.8359, 0.6701, 0.5632], ["Ga", 0.8363, 0.1699, 0.5636], ["N", 0.1682, 0.6701, 0.5516], ["N", 0.336, 0.0049, 0.5521], ["N", 0.1688, 0.1698, 0.5503], ["N", 0.336, 0.5047, 0.5502], ["N", 0.5006, 0.8359, 0.5513], ["N", 0.5022, 0.3355, 0.5511], ["N", 0.6694, 0.6713, 0.5512], ["N", 0.8346, 0.0032, 0.5504], ["N", 0.6681, 0.1699, 0.5512], ["N", 0.8381, 0.5035, 0.5515], ["N", 0.0011, 0.8354, 0.5498], ["N", 0.0015, 0.3353, 0.5508], ["Ga", 0.1667, 0.6671, 0.5122], ["Ga", 0.3339, 0.0008, 0.5124], ["Ga", 0.1672, 0.167, 0.5114], ["Ga", 0.3336, 0.501, 0.5113], ["Ga", 0.5, 0.8337, 0.512], ["Ga", 0.5001, 0.333, 0.5118], ["Ga", 0.6674, 0.6679, 0.5118], ["Ga", 0.8334, 0.0004, 0.5116], ["Ga", 0.6666, 0.1668, 0.512], ["Ga", 0.8345, 0.5005, 0.512], ["Ga", 0.0004, 0.8334, 0.5113], ["Ga", 0.9999, 0.3334, 0.5117], ["N", 0.0, 0.5, 0.4988], ["N", 0.1667, 0.8333, 0.4988], ["N", 0.0, 0.0, 0.4988], ["N", 0.1667, 0.3333, 0.4988], ["N", 0.3333, 0.6667, 0.4988], ["N", 0.3333, 0.1667, 0.4988], ["N", 0.5, 0.5, 0.4988], ["N", 0.6667, 0.8333, 0.4988], ["N", 0.5, 0.0, 0.4988], ["N", 0.6667, 0.3333, 0.4988], ["N", 0.8333, 0.6667, 0.4988], ["N", 0.8333, 0.1667, 0.4988], ["Ga", 0.0, 0.5, 0.4595], ["Ga", 0.1667, 0.8333, 0.4595], ["Ga", 0.0, 0.0, 0.4595], ["Ga", 0.1667, 0.3333, 0.4595], ["Ga", 0.3333, 0.6667, 0.4595], ["Ga", 0.3333, 0.1667, 0.4595], ["Ga", 0.5, 0.5, 0.4595], ["Ga", 0.6667, 0.8333, 0.4595], ["Ga", 0.5, 0.0, 0.4595], ["Ga", 0.6667, 0.3333, 0.4595], ["Ga", 0.8333, 0.6667, 0.4595], ["Ga", 0.8333, 0.1667, 0.4595], ["N", 0.1667, 0.6667, 0.4466], ["N", 0.3333, 1.0, 0.4466], ["N", 0.1667, 0.1667, 0.4466], ["N", 0.3333, 0.5, 0.4466], ["N", 0.5, 0.8333, 0.4466], ["N", 0.5, 0.3333, 0.4466], ["N", 0.6667, 0.6667, 0.4466], ["N", 0.8333, 1.0, 0.4466], ["N", 0.6667, 0.1667, 0.4466], ["N", 0.8333, 0.5, 0.4466], ["N", 0.0, 0.8333, 0.4466], ["N", 1.0, 0.3333, 0.4466], ["Ga", 0.1667, 0.6667, 0.4073], ["Ga", 0.3333, 1.0, 0.4073], ["Ga", 0.1667, 0.1667, 0.4073], ["Ga", 0.3333, 0.5, 0.4073], ["Ga", 0.5, 0.8333, 0.4073], ["Ga", 0.5, 0.3333, 0.4073], ["Ga", 0.6667, 0.6667, 0.4073], ["Ga", 0.8333, 1.0, 0.4073], ["Ga", 0.6667, 0.1667, 0.4073], ["Ga", 0.8333, 0.5, 0.4073], ["Ga", 0.0, 0.8333, 0.4073], ["Ga", 1.0, 0.3333, 0.4073], ["N", 0.0, 0.5, 0.3944], ["N", 0.1667, 0.8333, 0.3944], ["N", 0.0, 0.0, 0.3944], ["N", 0.1667, 0.3333, 0.3944], ["N", 0.3333, 0.6667, 0.3944], ["N", 0.3333, 0.1667, 0.3944], ["N", 0.5, 0.5, 0.3944], ["N", 0.6667, 0.8333, 0.3944], ["N", 0.5, 0.0, 0.3944], ["N", 0.6667, 0.3333, 0.3944], ["N", 0.8333, 0.6667, 0.3944], ["N", 0.8333, 0.1667, 0.3944], ["Ga", 0.0, 0.5, 0.3551], ["Ga", 0.1667, 0.8333, 0.3551], ["Ga", 0.0, 0.0, 0.3551], ["Ga", 0.1667, 0.3333, 0.3551], ["Ga", 0.3333, 0.6667, 0.3551], ["Ga", 0.3333, 0.1667, 0.3551], ["Ga", 0.5, 0.5, 0.3551], ["Ga", 0.6667, 0.8333, 0.3551], ["Ga", 0.5, 0.0, 0.3551], ["Ga", 0.6667, 0.3333, 0.3551], ["Ga", 0.8333, 0.6667, 0.3551], ["Ga", 0.8333, 0.1667, 0.3551], ["N", 0.1667, 0.6667, 0.3422], ["N", 0.3333, 1.0, 0.3422], ["N", 0.1667, 0.1667, 0.3422], ["N", 0.3333, 0.5, 0.3422], ["N", 0.5, 0.8333, 0.3422], ["N", 0.5, 0.3333, 0.3422], ["N", 0.6667, 0.6667, 0.3422], ["N", 0.8333, 1.0, 0.3422], ["N", 0.6667, 0.1667, 0.3422], ["N", 0.8333, 0.5, 0.3422], ["N", 0.0, 0.8333, 0.3422], ["N", 1.0, 0.3333, 0.3422], ["H", 0.3333, 1.0, 0.3217], ["H", 0.1667, 0.1667, 0.3217], ["H", 0.3333, 0.5, 0.3217], ["H", 0.5, 0.8333, 0.3217], ["H", 0.6667, 0.6667, 0.3217], ["H", 0.6667, 0.1667, 0.3217], ["H", 0.8333, 0.5, 0.3217], ["H", 0.0, 0.8333, 0.3217], ["H", 1.0, 0.3333, 0.3217], ["Ga", 0.9933, 0.4986, 0.0017], ["Ga", 0.1633, 0.8296, 0.9986], ["Ga", 0.9964, 0.996, 0.9979], ["Ga", 0.1623, 0.337, 0.0002], ["Ga", 0.3308, 0.6675, 0.0017], ["Ga", 0.3296, 0.165, 0.9992], ["Ga", 0.4968, 0.4996, 0.0024], ["Ga", 0.6659, 0.8341, 0.9995], ["Ga", 0.5014, 0.001, 0.0005], ["Ga", 0.6634, 0.3309, 1.0], ["Ga", 0.8278, 0.6652, 0.0018], ["Ga", 0.8329, 0.1687, 0.9993], ["N", 0.1631, 0.6651, 0.013], ["N", 0.3308, 0.9981, 0.0116], ["N", 0.1629, 0.167, 0.0111], ["N", 0.3287, 0.4993, 0.0139], ["N", 0.5003, 0.8349, 0.0132], ["N", 0.496, 0.3306, 0.0124], ["N", 0.6622, 0.6681, 0.0141], ["N", 0.8316, 0.0012, 0.0118], ["N", 0.6668, 0.1677, 0.0134], ["N", 0.8264, 0.4975, 0.0141], ["N", 0.9998, 0.8316, 0.0128], ["N", 0.9953, 0.3325, 0.0137], ["Ga", 0.1661, 0.6668, 0.0522], ["Ga", 0.3329, 0.9994, 0.0515], ["Ga", 0.1658, 0.1665, 0.0513], ["Ga", 0.3322, 0.4997, 0.0527], ["Ga", 0.501, 0.8339, 0.0522], ["Ga", 0.4998, 0.3325, 0.052], ["Ga", 0.6664, 0.6675, 0.0527], ["Ga", 0.8333, 0.0004, 0.0514], ["Ga", 0.6675, 0.1672, 0.0522], ["Ga", 0.8322, 0.4994, 0.0526], ["Ga", 0.0006, 0.8335, 0.0518], ["Ga", 0.9991, 0.3328, 0.0524], ["N", 0.0, 0.5, 0.0651], ["N", 0.1667, 0.8333, 0.0651], ["N", 0.0, 0.0, 0.0651], ["N", 0.1667, 0.3333, 0.0651], ["N", 0.3333, 0.6667, 0.0651], ["N", 0.3333, 0.1667, 0.0651], ["N", 0.5, 0.5, 0.0651], ["N", 0.6667, 0.8333, 0.0651], ["N", 0.5, 0.0, 0.0651], ["N", 0.6667, 0.3333, 0.0651], ["N", 0.8333, 0.6667, 0.0651], ["N", 0.8333, 0.1667, 0.0651], ["Ga", 0.0, 0.5, 0.1044], ["Ga", 0.1667, 0.8333, 0.1044], ["Ga", 0.0, 0.0, 0.1044], ["Ga", 0.1667, 0.3333, 0.1044], ["Ga", 0.3333, 0.6667, 0.1044], ["Ga", 0.3333, 0.1667, 0.1044], ["Ga", 0.5, 0.5, 0.1044], ["Ga", 0.6667, 0.8333, 0.1044], ["Ga", 0.5, 0.0, 0.1044], ["Ga", 0.6667, 0.3333, 0.1044], ["Ga", 0.8333, 0.6667, 0.1044], ["Ga", 0.8333, 0.1667, 0.1044], ["N", 0.1667, 0.6667, 0.1173], ["N", 0.3333, 1.0, 0.1173], ["N", 0.1667, 0.1667, 0.1173], ["N", 0.3333, 0.5, 0.1173], ["N", 0.5, 0.8333, 0.1173], ["N", 0.5, 0.3333, 0.1173], ["N", 0.6667, 0.6667, 0.1173], ["N", 0.8333, 1.0, 0.1173], ["N", 0.6667, 0.1667, 0.1173], ["N", 0.8333, 0.5, 0.1173], ["N", 0.0, 0.8333, 0.1173], ["N", 1.0, 0.3333, 0.1173], ["Ga", 0.1667, 0.6667, 0.1566], ["Ga", 0.3333, 1.0, 0.1566], ["Ga", 0.1667, 0.1667, 0.1566], ["Ga", 0.3333, 0.5, 0.1566], ["Ga", 0.5, 0.8333, 0.1566], ["Ga", 0.5, 0.3333, 0.1566], ["Ga", 0.6667, 0.6667, 0.1566], ["Ga", 0.8333, 1.0, 0.1566], ["Ga", 0.6667, 0.1667, 0.1566], ["Ga", 0.8333, 0.5, 0.1566], ["Ga", 0.0, 0.8333, 0.1566], ["Ga", 1.0, 0.3333, 0.1566], ["N", 0.0, 0.5, 0.1694], ["N", 0.1667, 0.8333, 0.1694], ["N", 0.0, 0.0, 0.1694], ["N", 0.1667, 0.3333, 0.1694], ["N", 0.3333, 0.6667, 0.1694], ["N", 0.3333, 0.1667, 0.1694], ["N", 0.5, 0.5, 0.1694], ["N", 0.6667, 0.8333, 0.1694], ["N", 0.5, 0.0, 0.1694], ["N", 0.6667, 0.3333, 0.1694], ["N", 0.8333, 0.6667, 0.1694], ["N", 0.8333, 0.1667, 0.1694], ["Ga", 0.0, 0.5, 0.2088], ["Ga", 0.1667, 0.8333, 0.2088], ["Ga", 0.0, 0.0, 0.2088], ["Ga", 0.1667, 0.3333, 0.2088], ["Ga", 0.3333, 0.6667, 0.2088], ["Ga", 0.3333, 0.1667, 0.2088], ["Ga", 0.5, 0.5, 0.2088], ["Ga", 0.6667, 0.8333, 0.2088], ["Ga", 0.5, 0.0, 0.2088], ["Ga", 0.6667, 0.3333, 0.2088], ["Ga", 0.8333, 0.6667, 0.2088], ["Ga", 0.8333, 0.1667, 0.2088], ["N", 0.1667, 0.6667, 0.2216], ["N", 0.3333, 1.0, 0.2216], ["N", 0.1667, 0.1667, 0.2216], ["N", 0.3333, 0.5, 0.2216], ["N", 0.5, 0.8333, 0.2216], ["N", 0.5, 0.3333, 0.2216], ["N", 0.6667, 0.6667, 0.2216], ["N", 0.8333, 1.0, 0.2216], ["N", 0.6667, 0.1667, 0.2216], ["N", 0.8333, 0.5, 0.2216], ["N", 0.0, 0.8333, 0.2216], ["N", 1.0, 0.3333, 0.2216], ["H", 0.3333, 1.0, 0.2421], ["H", 0.1667, 0.1667, 0.2421], ["H", 0.3333, 0.5, 0.2421], ["H", 0.5, 0.8333, 0.2421], ["H", 0.6667, 0.6667, 0.2421], ["H", 0.6667, 0.1667, 0.2421], ["H", 0.8333, 0.5, 0.2421], ["H", 0.0, 0.8333, 0.2421], ["H", 1.0, 0.3333, 0.2421], ["O", 0.5346, 0.9856, 0.8519], ["O", 0.4194, 0.1324, 0.8705], ["Nb", 0.4705, 0.9975, 0.8889], ["Nb", 0.9933, 0.8435, 0.6172], ["O", 0.8571, 0.3451, 0.7787], ["Nb", 0.1886, 0.364, 0.8433], ["O", 0.5221, 0.173, 0.9174], ["O", 0.0618, 0.6839, 0.7051], ["O", 0.8314, 0.3434, 0.9227], ["O", 0.3306, 0.41, 0.868], ["O", 0.2019, 0.8641, 0.7537], ["Nb", 0.0355, 0.8136, 0.7281], ["O", 0.5372, 0.4243, 0.8296], ["O", 0.9157, 0.8837, 0.6487], ["O", 0.2027, 0.9847, 0.8051], ["O", 0.4673, 0.5028, 0.9659], ["O", 0.2057, 0.2178, 0.8265], ["O", 0.8336, 0.4886, 0.6589], ["O", 0.6956, 0.0546, 0.7857], ["Nb", 0.7941, 0.7353, 0.7838], ["O", 0.0183, 0.2248, 0.8638], ["O", 0.0325, 0.337, 0.8161], ["O", 0.1355, 0.3739, 0.9647], ["O", 0.9595, 0.4895, 0.9651], ["O", 0.7519, 0.5449, 0.7885], ["Nb", 0.0203, 0.6194, 0.6687], ["O", 0.4051, 0.3448, 0.917], ["Nb", 0.582, 0.0525, 0.8162], ["Nb", 0.0142, 0.096, 0.8934], ["Sc", 0.9044, 0.3275, 0.8516], ["O", 0.1704, 0.8071, 0.9616], ["O", 0.9317, 0.8192, 0.8079], ["O", 0.1227, 0.5729, 0.9237], ["Nb", 0.6792, 0.3489, 0.637], ["O", 0.8282, 0.162, 0.6008], ["O", 0.0311, 0.4843, 0.6014], ["O", 0.7822, 0.1627, 0.8283], ["Nb", 0.0183, 0.3808, 0.9389], ["Nb", 0.5099, 0.5735, 0.83], ["O", 0.5557, 0.2017, 0.818], ["O", 0.0785, 0.0096, 0.7402], ["O", 0.6281, 0.6989, 0.8031], ["Sc", 0.8117, 0.5024, 0.9438], ["O", 0.1293, 0.5494, 0.6554], ["Nb", 0.7955, 0.8837, 0.6756], ["Nb", 0.6789, 0.0193, 0.6191], ["O", 0.4188, 0.9089, 0.7954], ["O", 0.6022, 0.4341, 0.8805], ["Nb", 0.3458, 0.1611, 0.9254], ["O", 0.9546, 0.181, 0.7566], ["Nb", 0.3795, 0.3632, 0.6217], ["O", 0.1667, 0.0923, 0.9082], ["O", 0.0053, 0.9939, 0.5987], ["O", 0.3217, 0.6551, 0.6017], ["Nb", 0.4851, 0.6522, 0.9473], ["Nb", 0.2291, 0.8442, 0.7903], ["Nb", 0.5024, 0.5222, 0.8954], ["O", 0.9293, 0.8429, 0.7034], ["Nb", 0.5669, 0.2936, 0.8552], ["O", 0.2082, 0.7693, 0.8304], ["Nb", 0.8863, 0.1917, 0.7927], ["O", 0.3648, 0.7972, 0.8829], ["O", 0.0686, 0.7712, 0.6495], ["O", 0.8399, 0.1957, 0.9612], ["O", 0.8916, 0.4836, 0.8317], ["O", 0.6577, 0.7191, 0.6812], ["O", 0.8455, 0.0278, 0.7055], ["O", 0.1946, 0.3583, 0.5991], ["O", 0.3241, 0.1531, 0.9616], ["O", 0.3919, 0.5897, 0.9138], ["O", 0.7144, 0.2801, 0.8667], ["Nb", 0.1363, 0.7527, 0.9259], ["O", 0.4969, 0.5045, 0.5996], ["O", 0.3008, 0.942, 0.9141], ["O", 0.5511, 0.034, 0.9644], ["O", 0.8656, 0.9473, 0.9072], ["O", 0.8493, 0.69, 0.6004], ["O", 0.9489, 0.0619, 0.8044], ["O", 0.1196, 0.492, 0.8609], ["O", 0.6585, 0.8096, 0.9614], ["O", 0.952, 0.7089, 0.926], ["O", 0.5107, 0.346, 0.6454], ["O", 0.1488, 0.8462, 0.6004], ["O", 0.0909, 0.7312, 0.8834], ["O", 0.0237, 0.2479, 0.9154], ["Nb", 0.1973, 0.6902, 0.8627], ["Nb", 0.6732, 0.1654, 0.9405], ["O", 0.9692, 0.955, 0.9628], ["O", 0.3255, 0.2022, 0.6013], ["O", 0.7846, 0.8637, 0.7586], ["O", 0.7885, 0.6374, 0.966], ["O", 0.9025, 0.7093, 0.7526], ["Nb", 0.8994, 0.5088, 0.7957], ["Nb", 0.0711, 0.0244, 0.8234], ["Nb", 0.1879, 0.5055, 0.6201], ["O", 0.6239, 0.0265, 0.9095], ["O", 0.6407, 0.6367, 0.92], ["O", 0.6901, 0.364, 0.6005], ["O", 0.6613, 0.3187, 0.9621], ["O", 0.5646, 0.6534, 0.8636], ["Nb", 0.9161, 0.0195, 0.7383], ["O", 0.0795, 0.6478, 0.7867], ["O", 0.5209, 0.0059, 0.6018], ["O", 0.3271, 0.5272, 0.8214], ["Sc", 0.8358, 0.8112, 0.9407], ["O", 0.6729, 0.8703, 0.6004], ["O", 0.7128, 0.9699, 0.654], ["O", 0.0287, 0.9918, 0.8589], ["O", 0.6634, 0.1846, 0.6436], ["O", 0.2881, 0.4319, 0.6436], ["O", 0.3621, 0.691, 0.965]]}, "structure_after_r2scan": {"lattice_angstrom": [[9.567, 5.524, 0.0], [-9.567, 5.524, 0.0], [0.0, 0.0, 49.761]], "sites_fractional": [["Ga", 0.0045, 0.4998, 0.5648], ["Ga", 0.1674, 0.8359, 0.5642], ["Ga", 0.0016, 0.0016, 0.5627], ["Ga", 0.1694, 0.3341, 0.5624], ["Ga", 0.3362, 0.6689, 0.5636], ["Ga", 0.3334, 0.1692, 0.5647], ["Ga", 0.5026, 0.5028, 0.5624], ["Ga", 0.6689, 0.8368, 0.564], ["Ga", 0.501, 0.0015, 0.5642], ["Ga", 0.6707, 0.3362, 0.5637], ["Ga", 0.8363, 0.6687, 0.5635], ["Ga", 0.836, 0.1682, 0.5635], ["N", 0.1687, 0.669, 0.5516], ["N", 0.3353, 0.0034, 0.5519], ["N", 0.1685, 0.1677, 0.5504], ["N", 0.3364, 0.5033, 0.5502], ["N", 0.5007, 0.8347, 0.551], ["N", 0.5031, 0.3347, 0.5512], ["N", 0.6699, 0.6701, 0.5514], ["N", 0.8352, 0.0018, 0.5505], ["N", 0.6685, 0.169, 0.5511], ["N", 0.839, 0.5026, 0.5516], ["N", 0.0011, 0.8343, 0.55], ["N", 0.0017, 0.3335, 0.5508], ["Ga", 0.1668, 0.667, 0.5122], ["Ga", 0.3336, 0.0006, 0.5122], ["Ga", 0.167, 0.1666, 0.5115], ["Ga", 0.3337, 0.5008, 0.5113], ["Ga", 0.5, 0.8335, 0.5119], ["Ga", 0.5002, 0.333, 0.5119], ["Ga", 0.6675, 0.6677, 0.5118], ["Ga", 0.8336, 0.0003, 0.5116], ["Ga", 0.6668, 0.1669, 0.5119], ["Ga", 0.8346, 0.5006, 0.512], ["Ga", 0.0002, 0.8334, 0.5115], ["Ga", 0.9999, 0.3333, 0.5117], ["N", 0.0, 0.5, 0.4988], ["N", 0.1667, 0.8333, 0.4988], ["N", 0.0, 0.0, 0.4988], ["N", 0.1667, 0.3333, 0.4988], ["N", 0.3333, 0.6667, 0.4988], ["N", 0.3333, 0.1667, 0.4988], ["N", 0.5, 0.5, 0.4988], ["N", 0.6667, 0.8333, 0.4988], ["N", 0.5, 0.0, 0.4988], ["N", 0.6667, 0.3333, 0.4988], ["N", 0.8333, 0.6667, 0.4988], ["N", 0.8333, 0.1667, 0.4988], ["Ga", 0.0, 0.5, 0.4595], ["Ga", 0.1667, 0.8333, 0.4595], ["Ga", 0.0, 0.0, 0.4595], ["Ga", 0.1667, 0.3333, 0.4595], ["Ga", 0.3333, 0.6667, 0.4595], ["Ga", 0.3333, 0.1667, 0.4595], ["Ga", 0.5, 0.5, 0.4595], ["Ga", 0.6667, 0.8333, 0.4595], ["Ga", 0.5, 0.0, 0.4595], ["Ga", 0.6667, 0.3333, 0.4595], ["Ga", 0.8333, 0.6667, 0.4595], ["Ga", 0.8333, 0.1667, 0.4595], ["N", 0.1667, 0.6667, 0.4466], ["N", 0.3333, 1.0, 0.4466], ["N", 0.1667, 0.1667, 0.4466], ["N", 0.3333, 0.5, 0.4466], ["N", 0.5, 0.8333, 0.4466], ["N", 0.5, 0.3333, 0.4466], ["N", 0.6667, 0.6667, 0.4466], ["N", 0.8333, 1.0, 0.4466], ["N", 0.6667, 0.1667, 0.4466], ["N", 0.8333, 0.5, 0.4466], ["N", 0.0, 0.8333, 0.4466], ["N", 1.0, 0.3333, 0.4466], ["Ga", 0.1667, 0.6667, 0.4073], ["Ga", 0.3333, 1.0, 0.4073], ["Ga", 0.1667, 0.1667, 0.4073], ["Ga", 0.3333, 0.5, 0.4073], ["Ga", 0.5, 0.8333, 0.4073], ["Ga", 0.5, 0.3333, 0.4073], ["Ga", 0.6667, 0.6667, 0.4073], ["Ga", 0.8333, 1.0, 0.4073], ["Ga", 0.6667, 0.1667, 0.4073], ["Ga", 0.8333, 0.5, 0.4073], ["Ga", 0.0, 0.8333, 0.4073], ["Ga", 1.0, 0.3333, 0.4073], ["N", 0.0, 0.5, 0.3944], ["N", 0.1667, 0.8333, 0.3944], ["N", 0.0, 0.0, 0.3944], ["N", 0.1667, 0.3333, 0.3944], ["N", 0.3333, 0.6667, 0.3944], ["N", 0.3333, 0.1667, 0.3944], ["N", 0.5, 0.5, 0.3944], ["N", 0.6667, 0.8333, 0.3944], ["N", 0.5, 0.0, 0.3944], ["N", 0.6667, 0.3333, 0.3944], ["N", 0.8333, 0.6667, 0.3944], ["N", 0.8333, 0.1667, 0.3944], ["Ga", 0.0, 0.5, 0.3551], ["Ga", 0.1667, 0.8333, 0.3551], ["Ga", 0.0, 0.0, 0.3551], ["Ga", 0.1667, 0.3333, 0.3551], ["Ga", 0.3333, 0.6667, 0.3551], ["Ga", 0.3333, 0.1667, 0.3551], ["Ga", 0.5, 0.5, 0.3551], ["Ga", 0.6667, 0.8333, 0.3551], ["Ga", 0.5, 0.0, 0.3551], ["Ga", 0.6667, 0.3333, 0.3551], ["Ga", 0.8333, 0.6667, 0.3551], ["Ga", 0.8333, 0.1667, 0.3551], ["N", 0.1667, 0.6667, 0.3422], ["N", 0.3333, 1.0, 0.3422], ["N", 0.1667, 0.1667, 0.3422], ["N", 0.3333, 0.5, 0.3422], ["N", 0.5, 0.8333, 0.3422], ["N", 0.5, 0.3333, 0.3422], ["N", 0.6667, 0.6667, 0.3422], ["N", 0.8333, 1.0, 0.3422], ["N", 0.6667, 0.1667, 0.3422], ["N", 0.8333, 0.5, 0.3422], ["N", 0.0, 0.8333, 0.3422], ["N", 1.0, 0.3333, 0.3422], ["H", 0.3333, 1.0, 0.3217], ["H", 0.1667, 0.1667, 0.3217], ["H", 0.3333, 0.5, 0.3217], ["H", 0.5, 0.8333, 0.3217], ["H", 0.6667, 0.6667, 0.3217], ["H", 0.6667, 0.1667, 0.3217], ["H", 0.8333, 0.5, 0.3217], ["H", 0.0, 0.8333, 0.3217], ["H", 1.0, 0.3333, 0.3217], ["Ga", 0.995, 0.4974, 0.0013], ["Ga", 0.1646, 0.828, 0.9984], ["Ga", 0.9966, 0.9939, 0.9978], ["Ga", 0.1637, 0.3355, 0.0001], ["Ga", 0.3325, 0.666, 0.0012], ["Ga", 0.3306, 0.1634, 0.9994], ["Ga", 0.4978, 0.4976, 0.0026], ["Ga", 0.6658, 0.8312, 0.9991], ["Ga", 0.5031, 0.0002, 0.0008], ["Ga", 0.665, 0.3299, 1.0], ["Ga", 0.8295, 0.6636, 0.0016], ["Ga", 0.8347, 0.1677, 0.9999], ["N", 0.165, 0.6639, 0.0127], ["N", 0.332, 0.9965, 0.0117], ["N", 0.1638, 0.1654, 0.0111], ["N", 0.3301, 0.4982, 0.0138], ["N", 0.5011, 0.8331, 0.013], ["N", 0.4973, 0.3289, 0.0125], ["N", 0.6637, 0.6664, 0.0139], ["N", 0.8316, 0.9987, 0.0118], ["N", 0.6687, 0.1673, 0.0136], ["N", 0.8284, 0.4963, 0.0139], ["N", 0.0012, 0.8303, 0.0126], ["N", 0.9976, 0.3322, 0.0138], ["Ga", 0.1664, 0.6667, 0.052], ["Ga", 0.3328, 0.999, 0.0516], ["Ga", 0.1658, 0.1663, 0.0512], ["Ga", 0.3323, 0.4997, 0.0526], ["Ga", 0.501, 0.8336, 0.0521], ["Ga", 0.5, 0.3323, 0.0521], ["Ga", 0.6667, 0.6674, 0.0526], ["Ga", 0.8331, 0.9998, 0.0514], ["Ga", 0.6676, 0.1672, 0.0523], ["Ga", 0.8324, 0.4993, 0.0525], ["Ga", 0.0007, 0.8333, 0.0517], ["Ga", 0.9995, 0.333, 0.0524], ["N", 0.0, 0.5, 0.0651], ["N", 0.1667, 0.8333, 0.0651], ["N", 0.0, 0.0, 0.0651], ["N", 0.1667, 0.3333, 0.0651], ["N", 0.3333, 0.6667, 0.0651], ["N", 0.3333, 0.1667, 0.0651], ["N", 0.5, 0.5, 0.0651], ["N", 0.6667, 0.8333, 0.0651], ["N", 0.5, 0.0, 0.0651], ["N", 0.6667, 0.3333, 0.0651], ["N", 0.8333, 0.6667, 0.0651], ["N", 0.8333, 0.1667, 0.0651], ["Ga", 0.0, 0.5, 0.1044], ["Ga", 0.1667, 0.8333, 0.1044], ["Ga", 0.0, 0.0, 0.1044], ["Ga", 0.1667, 0.3333, 0.1044], ["Ga", 0.3333, 0.6667, 0.1044], ["Ga", 0.3333, 0.1667, 0.1044], ["Ga", 0.5, 0.5, 0.1044], ["Ga", 0.6667, 0.8333, 0.1044], ["Ga", 0.5, 0.0, 0.1044], ["Ga", 0.6667, 0.3333, 0.1044], ["Ga", 0.8333, 0.6667, 0.1044], ["Ga", 0.8333, 0.1667, 0.1044], ["N", 0.1667, 0.6667, 0.1173], ["N", 0.3333, 1.0, 0.1173], ["N", 0.1667, 0.1667, 0.1173], ["N", 0.3333, 0.5, 0.1173], ["N", 0.5, 0.8333, 0.1173], ["N", 0.5, 0.3333, 0.1173], ["N", 0.6667, 0.6667, 0.1173], ["N", 0.8333, 1.0, 0.1173], ["N", 0.6667, 0.1667, 0.1173], ["N", 0.8333, 0.5, 0.1173], ["N", 0.0, 0.8333, 0.1173], ["N", 1.0, 0.3333, 0.1173], ["Ga", 0.1667, 0.6667, 0.1566], ["Ga", 0.3333, 1.0, 0.1566], ["Ga", 0.1667, 0.1667, 0.1566], ["Ga", 0.3333, 0.5, 0.1566], ["Ga", 0.5, 0.8333, 0.1566], ["Ga", 0.5, 0.3333, 0.1566], ["Ga", 0.6667, 0.6667, 0.1566], ["Ga", 0.8333, 1.0, 0.1566], ["Ga", 0.6667, 0.1667, 0.1566], ["Ga", 0.8333, 0.5, 0.1566], ["Ga", 0.0, 0.8333, 0.1566], ["Ga", 1.0, 0.3333, 0.1566], ["N", 0.0, 0.5, 0.1694], ["N", 0.1667, 0.8333, 0.1694], ["N", 0.0, 0.0, 0.1694], ["N", 0.1667, 0.3333, 0.1694], ["N", 0.3333, 0.6667, 0.1694], ["N", 0.3333, 0.1667, 0.1694], ["N", 0.5, 0.5, 0.1694], ["N", 0.6667, 0.8333, 0.1694], ["N", 0.5, 0.0, 0.1694], ["N", 0.6667, 0.3333, 0.1694], ["N", 0.8333, 0.6667, 0.1694], ["N", 0.8333, 0.1667, 0.1694], ["Ga", 0.0, 0.5, 0.2088], ["Ga", 0.1667, 0.8333, 0.2088], ["Ga", 0.0, 0.0, 0.2088], ["Ga", 0.1667, 0.3333, 0.2088], ["Ga", 0.3333, 0.6667, 0.2088], ["Ga", 0.3333, 0.1667, 0.2088], ["Ga", 0.5, 0.5, 0.2088], ["Ga", 0.6667, 0.8333, 0.2088], ["Ga", 0.5, 0.0, 0.2088], ["Ga", 0.6667, 0.3333, 0.2088], ["Ga", 0.8333, 0.6667, 0.2088], ["Ga", 0.8333, 0.1667, 0.2088], ["N", 0.1667, 0.6667, 0.2216], ["N", 0.3333, 1.0, 0.2216], ["N", 0.1667, 0.1667, 0.2216], ["N", 0.3333, 0.5, 0.2216], ["N", 0.5, 0.8333, 0.2216], ["N", 0.5, 0.3333, 0.2216], ["N", 0.6667, 0.6667, 0.2216], ["N", 0.8333, 1.0, 0.2216], ["N", 0.6667, 0.1667, 0.2216], ["N", 0.8333, 0.5, 0.2216], ["N", 0.0, 0.8333, 0.2216], ["N", 1.0, 0.3333, 0.2216], ["H", 0.3333, 1.0, 0.2421], ["H", 0.1667, 0.1667, 0.2421], ["H", 0.3333, 0.5, 0.2421], ["H", 0.5, 0.8333, 0.2421], ["H", 0.6667, 0.6667, 0.2421], ["H", 0.6667, 0.1667, 0.2421], ["H", 0.8333, 0.5, 0.2421], ["H", 0.0, 0.8333, 0.2421], ["H", 1.0, 0.3333, 0.2421], ["O", 0.55, 0.9739, 0.8551], ["O", 0.4389, 0.1249, 0.8712], ["Nb", 0.4826, 0.9875, 0.8909], ["Nb", 0.9944, 0.8379, 0.6179], ["O", 0.8951, 0.3312, 0.776], ["Nb", 0.1991, 0.3351, 0.8405], ["O", 0.5255, 0.1605, 0.9185], ["O", 0.0827, 0.6711, 0.7056], ["O", 0.8346, 0.3378, 0.9231], ["O", 0.3591, 0.4016, 0.8641], ["O", 0.2366, 0.8391, 0.7574], ["Nb", 0.0673, 0.7824, 0.7342], ["O", 0.561, 0.4084, 0.8302], ["O", 0.9169, 0.8777, 0.6503], ["O", 0.2034, 0.9386, 0.8092], ["O", 0.4704, 0.4942, 0.9658], ["O", 0.2103, 0.18, 0.828], ["O", 0.8399, 0.4819, 0.6591], ["O", 0.7112, 0.0449, 0.7847], ["Nb", 0.7973, 0.6956, 0.7874], ["O", 0.0329, 0.2085, 0.8638], ["O", 0.0508, 0.306, 0.8148], ["O", 0.1406, 0.368, 0.9642], ["O", 0.9643, 0.4864, 0.9648], ["O", 0.7533, 0.5086, 0.7882], ["Nb", 0.0262, 0.6134, 0.6691], ["O", 0.4091, 0.3285, 0.9154], ["Nb", 0.6053, 0.0387, 0.819], ["Nb", 0.0139, 0.0832, 0.8942], ["Sc", 0.9239, 0.3134, 0.8497], ["O", 0.1712, 0.8006, 0.9614], ["O", 0.931, 0.7755, 0.8128], ["O", 0.1279, 0.5658, 0.923], ["Nb", 0.6824, 0.3463, 0.6372], ["O", 0.824, 0.1562, 0.6007], ["O", 0.0358, 0.4817, 0.6011], ["O", 0.8027, 0.1372, 0.8284], ["Nb", 0.0225, 0.3747, 0.9388], ["Nb", 0.5136, 0.5442, 0.8318], ["O", 0.5728, 0.1818, 0.8198], ["O", 0.1108, 0.9787, 0.7435], ["O", 0.6353, 0.6724, 0.8053], ["Sc", 0.8152, 0.4977, 0.9433], ["O", 0.1346, 0.5467, 0.6548], ["Nb", 0.7865, 0.8814, 0.6738], ["Nb", 0.6715, 0.0152, 0.6185], ["O", 0.4483, 0.8911, 0.7984], ["O", 0.6203, 0.4244, 0.8825], ["Nb", 0.3461, 0.1472, 0.9258], ["O", 0.9665, 0.1262, 0.7571], ["Nb", 0.3812, 0.359, 0.6215], ["O", 0.1629, 0.078, 0.9101], ["O", 0.0014, 0.9864, 0.5995], ["O", 0.3265, 0.6523, 0.6014], ["Nb", 0.4855, 0.6399, 0.9466], ["Nb", 0.2567, 0.8171, 0.7945], ["Nb", 0.512, 0.5098, 0.895], ["O", 0.9327, 0.8021, 0.7147], ["Nb", 0.5894, 0.2862, 0.8568], ["O", 0.2544, 0.7483, 0.8346], ["Nb", 0.9008, 0.161, 0.7901], ["O", 0.3809, 0.7864, 0.8891], ["O", 0.0703, 0.7657, 0.6503], ["O", 0.8461, 0.1937, 0.962], ["O", 0.9047, 0.4568, 0.8265], ["O", 0.6641, 0.7148, 0.6828], ["O", 0.8732, 0.0041, 0.705], ["O", 0.1962, 0.3529, 0.5991], ["O", 0.3282, 0.1467, 0.962], ["O", 0.391, 0.5642, 0.9133], ["O", 0.7404, 0.2745, 0.8666], ["Nb", 0.1401, 0.7474, 0.9256], ["O", 0.4985, 0.5009, 0.5997], ["O", 0.301, 0.937, 0.914], ["O", 0.5558, 0.0292, 0.9651], ["O", 0.86, 0.9382, 0.9072], ["O", 0.8509, 0.6861, 0.6009], ["O", 0.9532, 0.0259, 0.8062], ["O", 0.1361, 0.4703, 0.8598], ["O", 0.6578, 0.7992, 0.9612], ["O", 0.9575, 0.7054, 0.9247], ["O", 0.5143, 0.3438, 0.6452], ["O", 0.1484, 0.8422, 0.6006], ["O", 0.1043, 0.714, 0.8824], ["O", 0.0217, 0.2396, 0.9153], ["Nb", 0.2205, 0.6669, 0.8669], ["Nb", 0.6794, 0.1616, 0.9414], ["O", 0.9691, 0.9516, 0.9627], ["O", 0.328, 0.198, 0.6011], ["O", 0.8055, 0.8207, 0.7596], ["O", 0.7963, 0.6347, 0.9658], ["O", 0.9497, 0.6691, 0.7612], ["Nb", 0.9255, 0.4955, 0.7911], ["Nb", 0.0687, 0.9836, 0.8258], ["Nb", 0.1925, 0.5026, 0.6198], ["O", 0.6377, 0.0219, 0.9115], ["O", 0.6446, 0.628, 0.9203], ["O", 0.694, 0.3624, 0.6007], ["O", 0.6664, 0.3168, 0.9623], ["O", 0.576, 0.6429, 0.8641], ["Nb", 0.9365, 0.9642, 0.7369], ["O", 0.1207, 0.6207, 0.791], ["O", 0.5162, 0.0031, 0.6011], ["O", 0.3366, 0.4911, 0.8178], ["Sc", 0.8364, 0.8056, 0.9407], ["O", 0.6691, 0.8667, 0.6003], ["O", 0.6929, 0.9565, 0.6539], ["O", 0.0257, 0.9667, 0.8613], ["O", 0.6631, 0.18, 0.6434], ["O", 0.291, 0.4287, 0.6435], ["O", 0.3642, 0.6805, 0.9644]]}, "definitions": "The barrier for holes is the channel's valence edge less the insulator's, and that for electrons is the insulator's conduction edge less the channel's. By our own rule, the glass's valence edge passes over one filled level for every 20 anions, which in oxides usually puts it 0.2 to 0.7 eV under the highest, and with nitrogen can put it further. Its conduction edge passes over up to as many empty levels that are spread over fewer than ten atoms.", "run_times": ["r²SCAN and HSE06 on the channel's crystal (4 atoms): 11 s on 16 vCPUs (Intel Xeon).", "melt, quench and vibrations of the glass with PET-MAD, 6 runs (102 atoms): 826 to 1,678 s each on 4 vCPUs (AMD EPYC, Intel Xeon).", "r²SCAN relaxation of the glass in the DFT code, 6 runs (102 atoms): 285 to 1,384 s each on 16 vCPUs (AMD EPYC, Intel Xeon).", "levels of the glass in the DFT code, once with HSE06 and twice with dielectric-dependent PBE0, 6 runs (102 atoms): 397 to 755 s each on 16 vCPUs (AMD EPYC, Intel Xeon).", "melt and quench of the insulator on the channel with PET-MAD, 10 runs (279 atoms): 1,166 to 1,823 s each on 16 vCPUs (AMD EPYC).", "r²SCAN relaxation of the stack in the DFT code, 10 runs (369 atoms): 502 to 1,402 s each on 16 vCPUs (AMD EPYC, Intel Xeon)."]}